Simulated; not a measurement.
{"formula": "NiPd3S4", "space_group": "P4_2/m", "property": "lattice thermal conductivity", "of": {"temperature_K": 300}, "method": {"name": "the phonons' Boltzmann equation with three-phonon, four-phonon and isotope scattering, and wave-like tunnelling between branches, on forces from r²SCAN", "program": "The DFT code, phono3py 4.13 and FourPhonon 1.3, with our own scripts for the force constants", "known_error": "In our test of r²SCAN near 300 K on 44 crystals that are bonded in three dimensions, it lay typically 13% above single crystals' measured values and 50% above polycrystals', and one in ten was off by a factor of 2."}, "notes": ["Ni and Pd are ordered here on sites with like surroundings, over which a real sample may mix them at random. The conductivity is the ordered model's. Scattering by disorder is left out, so the disordered alloy's may be several times lower, above all where it mixes unlike masses.", "The conductivity is a mean over directions, for the perfect lattice as it is at 0 K, whether or not that survives to this temperature.", "The force constants were fitted to the forces in 86 randomly displaced supercells, without the long-range forces of Born charges, for which the crystal's gap in r²SCAN is too narrow.", "The strongest bonds set the cubic forces' share, which says little of a loosely held atom.", "The carriers' medians are weighted by the heat that each mode carries, and that of the free path needn't be the product of the other two. These medians follow whichever modes still carry the heat, so more scattering can raise them.", "Branches are counted from the lowest at each wavevector.", "The phonons' mesh has 567 wavevectors, and a listed mode's share of the heat is that of all its equivalent wavevectors together. The modes nearest Γ also stand for the longer waves that the mesh misses, so their shares, and those of the lowest frequencies, depend on the mesh.", "Tunnelling between branches is in the conductivity, and is left out of the shares of the heat and of the medians.", "The grains' walls are taken to scatter every phonon. The values by axis within one grain include tunnelling.", "An element's sites are numbered in the order in which the structure lists them.", "Wavevectors q are in the reciprocal axes of the conventional cell."], "caution": "The crystal's structure or ground state is in some doubt; see the notes after the results.", "structure": {"cell": {"a": 6.399, "c": 6.544}, "sites": [["Ni", "2c", 0, 0.5, 0], ["Pd", "2e", 0, 0, 0.25], ["Pd", "4j", 0.4586, 0.2584, 0], ["S", "8k", 0.1802, 0.3202, 0.2237]], "relaxed_in": "r²SCAN", "starting_structure": "a calculated one, made by putting other elements into a structure from the Materials Project or the Crystallography Open Database and relaxing it with the learned potential PET-OMat"}, "values": {"conductivity_W_per_m_K": 22, "conductivity_by_axis_W_per_m_K": {"a": 24, "b": 24, "c": 18}, "isotopically_pure_conductivity_W_per_m_K": 23, "conductivity_in_100_nm_grains_W_per_m_K": 8.9, "conductivity_by_axis_within_one_100_nm_grain_W_per_m_K": {"a": 9.9, "b": 9.9, "c": 7.1}, "frequency_below_which_heat_is_carried_in_100_nm_grains_cm-1": {"50%": 74, "90%": 140}, "percent_of_heat_by_the_lowest_three_branches_in_100_nm_grains": 64, "lattice_thermal_diffusivity_mm2_per_s": 10, "isochoric_heat_capacity_MJ_per_m3_K": 2.17, "heat_carriers": {"median_free_path_nm": 150, "median_speed_km_per_s": 2.6, "median_lifetime_ps": 55, "percent_of_heat_capacity_that_carries_half_the_heat": 1.4}, "frequency_below_which_heat_is_carried_cm-1": {"50%": 57, "90%": 110}, "percent_of_heat_by_frequency_cm-1": {"0 to 20": 9, "20 to 40": 18, "40 to 60": 26, "60 to 80": 24, "80 to 100": 10, "100 to 120": 6, "120 to 140": 3, "over 140": 4}, "percent_of_heat_by_branch": {"1": 32, "2": 27, "3": 22, "4": 2, "5": 2, "6": 2, "7 to 48": 12}, "modes_that_carry_the_most_heat": [{"branch": 3, "at": "q = (1/9, 0, 1/7)", "equivalent_wavevectors": 8, "frequency_cm-1": 49, "speed_km_per_s": 5.0, "lifetime_ps": 77, "percent_of_heat": 3.3}, {"branch": 2, "at": "q = (1/9, 0, 0)", "equivalent_wavevectors": 4, "frequency_cm-1": 16, "speed_km_per_s": 3.5, "lifetime_ps": 280, "percent_of_heat": 2.8}, {"branch": 1, "at": "q = (1/9, 0, 1/7)", "equivalent_wavevectors": 8, "frequency_cm-1": 22, "speed_km_per_s": 2.8, "lifetime_ps": 200, "percent_of_heat": 2.7}, {"branch": 3, "at": "q = (1/9, 0, 0)", "equivalent_wavevectors": 4, "frequency_cm-1": 31, "speed_km_per_s": 5.4, "lifetime_ps": 100, "percent_of_heat": 2.4}, {"branch": 1, "at": "q = (1/9, 0, 0)", "equivalent_wavevectors": 4, "frequency_cm-1": 12, "speed_km_per_s": 2.2, "lifetime_ps": 590, "percent_of_heat": 2.4}, {"branch": 3, "at": "q = (1/9, 1/9, 1/7)", "equivalent_wavevectors": 8, "frequency_cm-1": 56, "speed_km_per_s": 4.9, "lifetime_ps": 62, "percent_of_heat": 2.2}, {"branch": 3, "at": "q = (1/9, 1/9, 0)", "equivalent_wavevectors": 4, "frequency_cm-1": 44, "speed_km_per_s": 5.3, "lifetime_ps": 82, "percent_of_heat": 1.7}, {"branch": 2, "at": "q = (1/9, 0, 1/7)", "equivalent_wavevectors": 8, "frequency_cm-1": 27, "speed_km_per_s": 3.1, "lifetime_ps": 92, "percent_of_heat": 1.5}], "heat_capacity_weighted_anharmonic_linewidth_percent_of_frequency": 0.39, "cubic_forces_at_classical_thermal_displacements_percent_of_harmonic": 15, "four_phonon_percent_of_heat_carrying_phonons_scattering": 12, "tunnelling_percent_of_conductivity": 1}, "ground_state": {"method": "r²SCAN", "program": "dft", "energy_above_hull_meV_per_atom": 0, "magnetic_order": "none"}, "notes_on_the_results": {"notes": ["The conductivity would be 17% higher without four-phonon scattering, and unchanged in the relaxation-time approximation.", "Our own correction for the longest sound waves, which phono3py's mesh samples poorly, gives 10% of the conductivity.", "By the fitted force constants, the lowest optical mode at Γ is 91 cm⁻¹, with 99% of its kinetic energy on Pd (52% on Pd1 and 47% on Pd2); and the lowest mode of the waves that double the cell, at Z, is 45 cm⁻¹, moving the atoms mostly perpendicular to c, with 59% of its kinetic energy on Pd (34% on Pd2 and 25% on Pd1) and 32% on S. A mode can be low because its atoms are heavy, so these shares needn't show which atom is held most loosely.", "A separate calculation of its harmonic spectrum, by frozen waves, found no imaginary mode at its own wavevectors.", "The remaining notes are on the crystal's structure and ground state.", "In r²SCAN, a gap as narrow as this crystal's is often half the real one, or less."]}, "run_times": {"this_property": ["Drawing of randomly displaced supercells: 1 s on 4 vCPUs (AMD EPYC).", "r²SCAN single point, 90 runs: from 30 s (48 atoms, 24 k-points) to 3.2 min (80 atoms, 36 k-points) on 16 vCPUs (Intel Xeon), summing to 1.9 h.", "phono3py and FourPhonon, phonon Boltzmann transport with three-phonon scattering and randomly sampled four-phonon processes, after a fit of force constants to given forces (16 atoms, 567 three-phonon q-points): 3.9 min on 16 vCPUs (Intel Xeon).", "Together these used 31 vCPU-hours."]}}